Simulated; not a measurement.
{"formula": "C22H8F8I4", "space_group": "P-1", "property": "band gap", "method": {"name": "HSE06, without phonons or spin–orbit coupling, but for the values that name the coupling", "program": "dft", "known_error": ""}, "notes": ["The change that spin–orbit coupling makes to the gap is from HSE06 made self-consistent with it.", "Coordinates of k are in the reciprocal axes of the conventional cell."], "values": {"band_gap_eV": 3.8, "gap_type": "indirect", "valence_top_at": "zone-boundary point k = (0.5, 0.5, 0)", "conduction_bottom_at": "Γ", "least_direct_gap_eV": 3.88, "least_direct_gap_at": "zone-boundary point k = (0.5, 0, 0)", "band_gap_with_spin_orbit_eV": 3.81, "least_direct_gap_with_spin_orbit_eV": 3.88}, "structure": {"cell": {"a": 5.978, "b": 9.474, "c": 10.872, "alpha": 71.57, "beta": 86.59, "gamma": 82.04}, "sites": [["C", "2i", 0.0282, 0.2752, 0.4206], ["C", "2i", 0.1044, 0.4942, 0.5312], ["C", "2i", 0.1373, 0.6061, 0.5865], ["C", "2i", 0.2339, 0.2636, 0.4827], ["C", "2i", 0.2712, 0.3713, 0.5362], ["C", "2i", 0.3169, 0.1388, 0.0366], ["C", "2i", 0.3165, 0.7608, 0.8917], ["C", "2i", 0.384, 0.082, 0.165], ["C", "2i", 0.3839, 0.7036, 0.0198], ["C", "2i", 0.4304, 0.2446, 0.9459], ["C", "2i", 0.4313, 0.8652, 0.8005], ["H", "2i", -0.0005, 0.8102, 0.6215], ["H", "2i", 0.2952, 0.5968, 0.6347], ["H", "2i", 0.3622, 0.1693, 0.4877], ["H", "2i", 0.4289, 0.3634, 0.5838], ["I", "2i", 0.2114, 0.9248, 0.3009], ["I", "2i", 0.2159, 0.5444, 0.1556], ["F", "2i", 0.1415, 0.0923, -0.0024], ["F", "2i", 0.1408, 0.7136, 0.8528], ["F", "2i", 0.3564, 0.2957, 0.8246], ["F", "2i", 0.3623, 0.9123, 0.6779]], "relaxed_in": "r²SCAN+rVV10", "starting_structure": "a measured one from the Crystallography Open Database"}, "ground_state": {"method": "r²SCAN+rVV10", "program": "dft", "energy_above_hull_meV_per_atom": 352, "band_gap_eV": 3.06, "band_gap_with_spin_orbit_eV": 3.07, "magnetic_order": "none"}, "notes_on_the_results": {"notes": ["The remaining notes are on the crystal's structure and ground state.", "Its volume ends 8% smaller than in the measured structure from which it began. The calculation leaves out thermal and zero-point expansion."]}, "run_times": {"this_property": ["HSE06 single point with band energies (42 atoms, 12 k-points, bands at 4 k-points): 34 s on 32 vCPUs (Intel Xeon).", "HSE06 single point with band energies (42 atoms, 8 k-points, bands at 1 k-point): 33 s on 16 vCPUs (Intel Xeon).", "HSE06+SOC single point with band energies (42 atoms, 8 k-points, bands at 1 k-point): 2.2 min on 32 vCPUs (Intel Xeon).", "Together these used 99 vCPU-minutes."]}}